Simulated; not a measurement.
{"formula": "AgAlS2", "space_group": "P3m1", "property": "band gap", "method": {"name": "HSE06, without phonons or spin–orbit coupling, but for the values that name the coupling", "program": "dft", "known_error": "In our tests on 80 compounds of Cu or Ag, HSE06 missed the measured gap by 0.35 eV on average, and was usually too narrow."}, "notes": ["HSE06's band edges were sought on its k-mesh, at points where the ground state's bands lie at or near their edges, and where its own levels pointed to a narrower gap. So a place that symmetry doesn't fix is usually taken from those bands, and is only rough.", "Coordinates of k are in the reciprocal axes of the conventional cell.", "The remaining notes are on the crystal's structure and ground state.", "The measured crystal that matches it was made under high pressure, and may be only metastable at normal pressure.", "A real form can lie above another if it is made at high pressure or temperature. DFT can also misrank two forms, as r²SCAN puts rutile above anatase, and hcp Co above bcc."], "values": {"band_gap_eV": 2.85, "gap_type": "indirect", "valence_top_at": "near k = (0, 0.14, 0.06)", "conduction_bottom_at": "Γ", "least_direct_gap_eV": 2.94, "least_direct_gap_at": "Γ", "band_gap_with_spin_orbit_eV": 2.84}, "measured": ["Measured on AgAlS2 (chalcopyrite, I-42d): band gap 3.13 eV.", "Measured on AgAlS2 (I-42d): band gap 3.13 eV (single crystal, room-temperature gap).", "Measured on AgAlS2 (I-42d): band gap 3.19 eV (the energy of the direct band-edge exciton, at 300 K, by thermoreflectance spectroscopy, on a single crystal)."], "structure": {"cell": {"a": 3.518, "c": 6.852}, "sites": [["Ag", "1a", 0, 0, 0], ["Al", "1b", "1/3", "2/3", 0.4651], ["S", "1a", 0, 0, 0.6461], ["S", "1c", "2/3", "1/3", 0.2613]], "relaxed_in": "r²SCAN", "starting_structure": "a measured one from the Crystallography Open Database"}, "ground_state": {"method": "r²SCAN", "program": "dft", "energy_above_hull_meV_per_atom": 74, "band_gap_eV": 2.32, "magnetic_order": "none"}, "notes_on_the_results": {"notes": ["At their nearest, the two edges' k-points lie 0.30 Å⁻¹ apart.", "The gap with spin–orbit coupling is HSE06's, less the 0.01 eV that the coupling takes from the gap in r²SCAN on this structure.", "The remaining notes are on the crystal's structure and ground state.", "The crystal lies 74 meV per atom above another structure of this formula, a measured one (COD 1509153) in space group I-42d."]}, "run_times": {"this_property": ["HSE06 single point with band energies (4 atoms, 196 k-points, bands at 4 k-points): 14 s on 16 vCPUs (AMD EPYC).", "r²SCAN+SOC single point with band energies (4 atoms, 196 k-points, with a search for the band edges): 62 s on 4 vCPUs (AMD EPYC).", "Together these used 7.9 vCPU-minutes.", "Of these, the runs added for a study of the band edges with spin–orbit coupling used 4.1 vCPU-minutes."]}}